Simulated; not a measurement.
{"formula": "AuRhSe2", "space_group": "R-3m", "property": "electronic permittivity and Born charges", "method": {"name": "HSE06 perturbation theory, with the ions held, on the structure from r²SCAN", "program": "dft", "known_error": "In our tests of HSE06 on 19 crystals without moments, the electronic permittivity was typically 2% from the measured one, and at worst 35% too low."}, "notes": ["The indices and the reflectance, at normal incidence, hold well below the gap and above the vibrations, and the polarisability is by Clausius and Mossotti's relation. A single permittivity is a mean over directions, and the single index and the reflectance follow from the mean electronic permittivity. The principal indices are listed lowest first, and the birefringence is their spread.", "Tensors have x along a and y in the plane of a and b, and a Born tensor is that of the atom at its site's listed position, with a row for each direction of the field.", "The structure's stability wasn't tested in HSE06.", "The remaining notes are on the crystal's structure and ground state.", "With spin–orbit coupling a gap in r²SCAN is usually too narrow, so it needn't be nearer the real one than the gap without."], "caution": "Some of these results are doubtful; see the notes after them.", "values": {"electronic_permittivity": 11.2, "refractive_index": 3.34, "principal_refractive_indices": [3.318, 3.318, 3.393], "birefringence": 0.075, "reflectance_below_the_gap": 0.291, "electronic_polarisability_Å3_per_formula_unit": 16.2, "electronic_permittivity_tensor": [[11.0, 0, 0], [0, 11.0, 0], [0, 0, 11.5]], "born_charges_e": [{"site": "Au", "mean": -0.24, "tensor": [[-0.77, 0, 0], [0, -0.77, 0], [0, 0, 0.81]]}, {"site": "Rh", "mean": 0.13, "tensor": [[0.78, 0, 0], [0, 0.78, 0], [0, 0, -1.18]]}, {"site": "Se", "mean": 0.06, "tensor": [[0, 0, 0], [0, 0, 0], [0, 0, 0.18]]}]}, "structure": {"cell": {"a": 3.721, "c": 21.993}, "sites": [["Au", "3a", 0, 0, 0], ["Rh", "3b", 0, 0, 0.5], ["Se", "6c", 0, 0, 0.11]], "relaxed_in": "r²SCAN", "starting_structure": "a calculated one from the Alexandria database"}, "ground_state": {"method": "r²SCAN", "program": "dft", "energy_above_hull_meV_per_atom": 15, "magnetic_order": "none"}, "notes_on_the_results": {"notes": ["Those differ slightly, which adds to the error of any difference between the runs, and can by itself fail a check.", "The field's first k-mesh was too coarse, so HSE06's response is from a finer one.", "Where the gap without exact exchange is narrow or closed, as it is here, HSE06's electronic permittivity can be far off.", "Spin–orbit coupling more than halves the gap in r²SCAN, so these values, which leave it out, may be far off.", "The remaining notes are on the crystal's structure and ground state.", "In r²SCAN, a gap as narrow as this crystal's is often half the real one, or less."]}, "run_times": {"this_property": ["HSE06 single point (4 atoms, 100 k-points): 14 s on 16 vCPUs (Intel Xeon).", "HSE06 DFPT permittivity and Born charges with their ground state (4 atoms, 100 k-points): 5.5 min on 16 vCPUs (Intel Xeon).", "r²SCAN DFPT permittivity and Born charges with their ground state (4 atoms, 100 k-points): 2.0 min on 4 vCPUs (Intel Xeon).", "r²SCAN DFPT permittivity and Born charges with their ground state (4 atoms, 338 k-points, further k-points of its own for the field's response): 31 s on 4 vCPUs (AMD EPYC).", "HSE06 DFPT permittivity and Born charges with their ground state (4 atoms, 432 k-points, further k-points of its own for the field's response): 87 s on 32 vCPUs (Intel Xeon).", "Together these used 2.5 vCPU-hours."]}}